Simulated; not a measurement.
{"formula": "LiYW2O8", "space_group": "P2/c", "property": "band gap", "method": {"name": "HSE06, without phonons or spin–orbit coupling, but for the values that name the coupling", "program": "dft"}, "notes": ["The change that spin–orbit coupling makes to the gap is from HSE06 made self-consistent with it.", "Coordinates of k are in the reciprocal axes of the conventional cell."], "structure": {"cell": {"a": 4.973, "b": 5.891, "c": 10.895, "beta": 113.89}, "sites": [["Li", "2e", 0, 0.2466, 0.25], ["Y", "2f", 0.5, 0.8113, 0.25], ["W", "4g", 0.266, 0.3204, 0.018], ["O", "4g", 0.1489, 0.3923, 0.5954], ["O", "4g", 0.2256, 0.1309, 0.1363], ["O", "4g", 0.2861, 0.1334, 0.893], ["O", "4g", 0.3515, 0.4132, 0.387]], "relaxed_in": "r²SCAN", "starting_structure": "a calculated one from the Materials Project"}, "values": {"band_gap_eV": 5.12, "gap_type": "indirect", "valence_top_at": "zone-boundary point k = (0.5, 0, 0)", "conduction_bottom_at": "zone-boundary point k = (0, 0.5, 0)", "least_direct_gap_eV": 5.23, "least_direct_gap_at": "zone-boundary point k = (0, 0.5, 0)", "band_gap_with_spin_orbit_eV": 5.11, "least_direct_gap_with_spin_orbit_eV": 5.22}, "ground_state": {"method": "r²SCAN", "program": "dft", "energy_above_hull_meV_per_atom": 0, "band_gap_eV": 4.05, "band_gap_with_spin_orbit_eV": 4.03, "magnetic_order": "none"}, "notes_on_the_results": {"on_the_method": {"known_error": "In our tests on 35 oxides of early transition metals to which it gave over 4 eV, HSE06's gap was always wider than the measured one, mostly an edge of absorption, by 1.0 eV on average."}}, "run_times": {"this_property": ["HSE06 single point with band energies, 2 runs (24 atoms): 23 s (16 k-points, bands at 4 k-points) and 23 s (18 k-points, bands at 1 k-point) on 16 vCPUs (AMD EPYC).", "HSE06+SOC single point with band energies (24 atoms, 18 k-points, bands at 1 k-point): 82 s on 32 vCPUs (AMD EPYC).", "Together these used 56 vCPU-minutes."]}}